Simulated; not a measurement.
{"formula": "Ca3Ce2TiAs6", "space_group": "C2/m", "property": "relaxed structure and formation energy", "method": {"name": "r²SCAN", "program": "dft", "known_error": "On compounds other than oxides and halides in our tests, it missed measured formation enthalpies by 0.06 eV per atom and volumes by 1.6% on average. Its competing phases and elements may have used any of our builds. Put on one zero, their energies agreed within 0.13 meV per atom in nine of ten, but about one magnetic run in fifty ended in another state."}, "notes": ["A learned potential took the relaxation's first steps, and DFT finished it. No distortion of lower symmetry was looked for, except any that an order of spins or orbitals brings, so the crystal may be unstable against one.", "The hull is built from a list of measured and predicted phases of these elements, in the same method. Most of those were relaxed by a learned potential and then loosely by DFT, which in a few left the potential's cell as it was.", "In our tests the cohesive energies of 22 transition metals missed by 0.4 eV per atom on average, and a compound carries its elements' errors in proportion.", "A label such as Ca1 counts that element's sites, in the structure's order.", "Our list of phases has no other structure of this formula, so none was compared.", "r²SCAN leaves the 4f electron of trivalent Ce at the Fermi level, which can make an insulator a metal. A partly filled 4f shell has several states in r²SCAN, and a calculation can end in one that is up to 0.1 eV per atom above the lowest."], "caution": "Some of these results are doubtful; see the notes after them.", "values": {"formation_energy_eV_per_atom": -1.373, "energy_above_hull_meV_per_atom": 39, "cohesive_energy_eV_per_atom": 4.38, "band_gap_eV": 0.44, "gap_is_direct": false, "least_direct_gap_eV": 0.62, "density_g_per_cm3": 5.0, "volume_Å3_per_atom": 24.83, "magnetic_order": "none", "dimensions_of_bonding": 3, "is_polar": false, "nearest_neighbours_Å": {"Ti–As": 2.7, "Ce–As": 2.89, "Ca–As": 2.96}, "neighbours": {"Ca1": "6 As (4 at 2.96 and 2 at 3.14 Å) [CaAs₆ octahedron, angles 82 to 98°]", "Ca2": "6 As (2 at 2.96, 2 at 2.98 and 2 at 3.09 Å) [CaAs₆ octahedron, angles 81 to 96°]", "Ce": "6 As (2 at 2.89 and 4 at 2.90 Å) [CeAs₆ octahedron, angles 82 to 95°]", "Ti": "6 As (2 at 2.70 and 4 at 2.71 Å) [TiAs₆ octahedron]", "As1": "1 Ti at 2.70 Å, 2 Ce at 2.89 Å and 3 Ca (2 at 2.98 and 1 at 3.14 Å)", "As2": "1 Ti at 2.71 Å, 2 Ce at 2.90 Å and 3 Ca (2 at 2.96 and 1 at 3.09 Å)"}, "lowest_mixture_of_other_formulas": [{"formula": "CaCe5As6", "space_group": "C2/m", "share_of_atoms": 0.4, "formation_energy_eV_per_atom": -1.684, "structure_is_from": "Alexandria"}, {"formula": "CaTiAs2", "space_group": "R-3m", "share_of_atoms": 0.333, "formation_energy_eV_per_atom": -1.184, "structure_is_from": "Alexandria"}, {"formula": "CaAs", "space_group": "P-62m", "share_of_atoms": 0.267, "formation_energy_eV_per_atom": -1.288, "structure_is_from": "the Materials Project"}], "energy_above_that_mixture_meV_per_atom": 39}, "structure": {"cell": {"a": 7.117, "b": 12.336, "c": 7.197, "beta": 109.41}, "sites": [["Ca", "2a", 0, 0, 0], ["Ca", "4g", 0, 0.3297, 0], ["Ce", "4h", 0, 0.1661, 0.5], ["Ti", "2d", 0, 0.5, 0.5], ["As", "4i", 0.2642, 0, 0.727], ["As", "8j", 0.2319, 0.3434, 0.7267]], "relaxed_in": "r²SCAN", "before_relaxation": {"source": "a calculated one from the Alexandria database", "space_group": "C2/m", "cell": {"a": 7.129, "b": 12.36, "c": 7.218, "beta": 109.41}, "sites": [["Ca", "2a", 0, 0, 0], ["Ca", "4g", 0, 0.329, 0], ["Ce", "4h", 0, 0.1659, 0.5], ["Ti", "2d", 0, 0.5, 0.5], ["As", "4i", 0.2645, 0, 0.7275], ["As", "8j", 0.2318, 0.3434, 0.7262]]}}, "notes_on_the_results": {"notes": ["With a gap as narrow as this crystal's, r²SCAN can put the wrong valley lowest, as it does in Ge.", "Through its 6 As, each Ca shares edges with 6 Ca, 4 Ce and 2 Ti, and corners with 4 Ce and 2 Ti. Through its 6 As, Ce shares edges with 6 Ca, 3 Ce and 3 Ti, and corners with 6 Ca. Through its 6 As, Ti shares edges with 6 Ca and 6 Ce, and corners with 6 Ca.", "The formation energy is relative to fcc Ca, fcc Ce, ω-Ti (lower in r²SCAN than its usual form) and black As (not its usual form).", "No moments survive from a start with parallel spins.", "The band gap is indirect, from Γ to the zone-boundary point k = (0, 1, 0). The least direct gap lies at Γ. Here k is in the reciprocal axes of the conventional cell.", "In r²SCAN, a gap as narrow as this crystal's is often half the real one, or less.", "Its Ce comes out tetravalent, with no moment, which is doubtful in a compound without N, O, F or Cl: in our tests Ce was trivalent in all 30 such compounds that had a gap and a measured structure, though most of their formulas ask for that. So the real crystal, if it exists, may have moments on Ce, and then a narrower gap or none, whatever the method's usual error."]}, "run_times": {"relaxation_and_ground_state": ["The learned potential PET-MAD, first guess at the structure, which DFT may not use (12 atoms): 10 s on 4 vCPUs (Intel Xeon).", "r²SCAN single point, 2 runs (12 atoms): 16 s (36 k-points, spin-polarised) and 19 s (135 k-points) on 4 vCPUs (AMD EPYC).", "r²SCAN single point (12 atoms, 192 k-points): 10 s on 16 vCPUs (Intel Xeon).", "r²SCAN relaxation (12 atoms, 4×4×4 k-mesh, 5 steps): 16 s on 16 vCPUs (Intel Xeon).", "r²SCAN single point with band energies (12 atoms, 100 k-points, bands at 151 k-points): 19 s on 16 vCPUs (Intel Xeon).", "r²SCAN single point with band energies (12 atoms, 100 k-points, bands at 18 k-points): 26 s on 4 vCPUs (Intel Xeon).", "Together these used 17 vCPU-minutes."]}}